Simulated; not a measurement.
{"formula": "La2Br5Cl", "space_group": "Pm", "property": "effective masses", "method": {"name": "r²SCAN+rVV10 without spin–orbit coupling or phonons, as the bare bands' conductivity masses, averaged over each edge's carriers at 300 K", "program": "The DFT code and BoltzTraP2 26.3.1"}, "notes": ["A carrier's mass is the harmonic mean over directions.", "The distance to the next band is the least at one k-point, among the states within 0.1 eV of the edge.", "A density-of-states mass gives the effective density of states at 300 K, and can lie under the conductivity mass where a band isn't parabolic.", "Values are capped at 50 mₑ. A heavier mass is only rough, and the interpolation's noise can make it far too light.", "Coordinates of k are in the reciprocal axes of the conventional cell.", "The remaining notes are on the crystal's structure and ground state.", "The gap of a halide in r²SCAN+rVV10 is typically 25 to 35% too narrow, by our tests."], "caution": "Some of these results are doubtful; see the notes after them.", "structure": {"cell": {"a": 7.79, "b": 4.481, "c": 7.859, "beta": 118.46}, "sites": [["La", "1a", 0, 0, 0], ["La", "1b", 0.3306, 0.5, 0.6677], ["Br", "1a", 0.044, 0, 0.428], ["Br", "1a", 0.3721, 0, 0.953], ["Br", "1a", 0.5893, 0, 0.63], ["Br", "1b", 0.2841, 0.5, 0.2523], ["Br", "1b", 0.7501, 0.5, 0.0384], ["Cl", "1b", 0.9864, 0.5, 0.7472]], "relaxed_in": "r²SCAN+rVV10", "starting_structure": "a calculated one from the Open Quantum Materials Database"}, "values": {"electron_mass_mₑ": 38, "electron_masses_by_direction_mₑ": {"at 5° from the normal to the ab plane": 28, "at 5° from a": 32, "along b": "over 50"}, "electron_density_of_states_mass_mₑ": 25, "effective_density_of_conduction_states_at_300_K_per_cm3": 3.1e+21, "conduction_bottom_at": "Γ", "distance_to_the_next_conduction_band_eV": 0.0, "hole_mass_mₑ": 2.1, "hole_masses_by_direction_mₑ": {"along b": 1.6, "at 4° from [101]": 1.6, "at 4° from [10−1]": 6.3}, "hole_density_of_states_mass_mₑ": 3.2, "effective_density_of_valence_states_at_300_K_per_cm3": 1.4e+20, "valence_top_at": "Γ", "distance_to_the_next_valence_band_eV": 0.01}, "ground_state": {"method": "r²SCAN+rVV10", "program": "dft", "energy_above_hull_meV_per_atom": 4, "magnetic_order": "none"}, "notes_on_the_results": {"notes": ["Electrons, whose edge lies at Γ: 28.4 mₑ at 5° from the normal to the ab plane, 32.5 at 5° from a and 80 along b, with a harmonic mean of 38.2. Their density-of-states mass, with all bands and valleys, is 24.6 mₑ. At the edge's own wavevector, the next band lies 0.09 eV higher. Among the states within 0.1 eV of the edge, that vertical distance falls to zero.", "With spin–orbit coupling the conduction bottom is at a point near k = (0, 0.33, 0), so the electrons' masses may differ from these."], "on_the_method": {"known_error": "We have no test on bands as narrow as its electrons', whose masses depend strongly on the functional, and whose real carriers often hop as small polarons, while in our tests the holes' masses of nine semiconductors were 13% off HSE06's."}}, "run_times": {"this_property": ["r²SCAN+rVV10 single point with band energies (8 atoms, 45 k-points, bands at 64 k-points): 11 s on 4 vCPUs (AMD EPYC).", "r²SCAN+rVV10 single point with band energies, 5 runs (8 atoms, 45 k-points): from 6 s (bands at 123 k-points) to 15 s (bands at 261 k-points) on 16 vCPUs (AMD EPYC), summing to 57 s.", "BoltzTraP2, band interpolation and Boltzmann transport (8 atoms, 16 bands, 705 irreducible k-points): 35 s on 4 vCPUs (Intel Xeon).", "Together these used 18 vCPU-minutes."]}}